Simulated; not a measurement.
{"fragment": "CH3C(CH2)OH", "formula": "C3H6O", "face": "CoSi₂(110)", "about": "Part of a network of reactions for the thermal atomic layer deposition of CoSi2 on itself. The slab was cut from the crystal at rev-vdW-DF2's lattice (a = 5.349 Å), and is 7.6 Å thick, with its lowest 60% of atoms held and Co and Si outermost. In rev-vdW-DF2 its surface energy is 16% above that of the lowest face that was tried, (111), at chemical potentials midway between those of the film's equilibria with its two neighbouring solids. In rev-vdW-DF2's tests of this slab with Cl, CO and an adatom, a finer k-mesh than the energies' moved an energy of adsorption by up to 0.03 eV (1.8%), a wider cell (where the site was the same) by 0.02 eV (1.3%), and more held layers by 0.03 eV (1.8%), where the percentages are of those energies' mean size.", "method": "Plane-wave PAW DFT. rev-vdW-DF2 made the structures and vibrations, from starts that learned potentials proposed, and r²SCAN+rVV10, optB88-vdW and RPBE are single points on those structures. optB88-vdW is close kin to rev-vdW-DF2, so their agreement shows little, and RPBE has no dispersion, so it binds large fragments too weakly. A star marks what is adsorbed. Each fragment is alone in its cell on a clean face, where a film that grows is crowded and rough. Energies are electronic, with no zero-point energy unless they say so. The slab is Co30Si60, with its lowest 54 atoms held, in a cell of 1.21 nm² by 25 Å, with a dipole correction. Its k-mesh is 2×2 shifted for structures and 3×3 shifted for energies, which are extrapolated from a Gaussian smearing of 0.2 eV. Each energy had a search for lower electronic states. rev-vdW-DF2's also tested for a magnet, and the other methods have spin only where it found one. Free molecules and solids were relaxed in rev-vdW-DF2 too, in cells and meshes of their own, and each method has one cutoff for them and the slab. Atoms count as bonded within 1.22 times the sum of their covalent radii plus 0.1 Å, and hollows of different stacking aren't told apart. Wavenumbers are with the slab held still, so by the reduced mass the stretch of a bond to one of its atoms is too low, by up to about half where that atom is much the lighter.", "search": "The learned potential PET-MAD relaxed 112 starts, which were made by docking it at random sites. It then tried 64 changes to the lowest. Another learned potential relaxed 144 more starts. DFT relaxed 5 of the proposed structures.", "known_errors": ["Against 9 binding energies of H, O and small molecules on Ru, Rh and Ir, derived from measurements, the mean absolute error was 0.33 eV (29% of the mean size) in rev-vdW-DF2, 0.49 (43%) in r²SCAN+rVV10, 0.33 (29%) in optB88-vdW and 0.29 (25%) in RPBE. In rev-vdW-DF2, all of them were too strong. RPBE's error is mostly that of NH₃ and two alkanes, which it binds too weakly or not at all. In rev-vdW-DF2, 7 differences between them of over 0.2 eV (0.61 on average) were 25% off, and 100% had the right sign. So rev-vdW-DF2 missed our pass mark (0.2 eV and 25%, with differences under 50% off and 85% right in sign). Trends between faces are barely tested. No measured case had a halogen, a precursor or a large ligand, or was on Mo or a compound.", "A random 75 early fragments were searched again, about three times as hard and from another seed. In rev-vdW-DF2 that found a state over 0.1 eV lower (3% of a mean formation energy) in 6 of them, by at most 0.8 eV. The larger ones among them had had about 50 to 65 starts on PET-MAD, where later ones have 112."], "adsorption_energy_eV": {"reaction": "CH3C(CH2)OH(g) → CH3C(CH2)OH*", "rev-vdW-DF2": -1.28, "r²SCAN+rVV10": -1.51, "optB88-vdW": -1.38, "RPBE": -0.32, "range": "1.19 eV, 106% of their mean size (0.23 eV without RPBE)", "signs": "agree"}, "formation_energy_eV": {"reaction": "3 CH4(g) + H2O(g) → CH3C(CH2)OH* + 4 H2(g)", "rev-vdW-DF2": 2.07, "r²SCAN+rVV10": 2.22, "optB88-vdW": 1.94, "RPBE": 3.4, "range": "1.46 eV, 61% of their mean size (0.28 eV without RPBE)", "signs": "agree"}, "desorption": {"about": "Whole, by detailed balance with an ideal gas, assuming that every collision sticks with no barrier, on 15 sites a nm². It may react sooner. The adsorbate's atoms vibrate harmonically on a rigid slab, with imaginary modes and those under 50 cm⁻¹ raised to that, which understates the entropy of what is loosely bound.", "°C": [200, 300, 400], "rev-vdW-DF2_zero_point_change_on_adsorbing_eV": 0.02, "free_energy_of_adsorption_at_10_Pa_eV": {"rev-vdW-DF2": [0.12, 0.41, 0.69], "r²SCAN+rVV10": [-0.11, 0.18, 0.47], "optB88-vdW": [0.02, 0.31, 0.6]}, "log10_rate_constant_per_s": {"rev-vdW-DF2": [5.3, 7.6, 9.1], "r²SCAN+rVV10": [2.9, 5.6, 7.4], "optB88-vdW": [4.3, 6.7, 8.4], "range": [2.4, 2.0, 1.7]}, "unbound_at_this_structure_or_too_weakly_bound_for_a_rate_in": ["RPBE"]}, "in_rev-vdW-DF2": {"bonded": "C to 1 Si (×2); O to 1 Co", "bonds_to_the_slab_Å": {"C1–Si(s)": [1.95], "C4–Si(s)": [1.95], "O9–Co(s)": [2.15]}, "own_bonds_Å": {"C1–C4": 1.52, "C4–C5": 1.52, "C4–O9": 1.49}, "bader_charge_e": -1.18, "bader_charges_e": {"C1": -0.62, "C4": -0.18, "C5": 0.03, "O9": -1.03}, "work_function_eV": {"clean": 5.09, "with_it": 4.63}, "d_band_centre_of_the_bonded_atoms_when_clean_eV": -1.17, "largest_move_of_a_slab_atom_Å": 0.4, "wavenumbers_cm-1": "101 127 174 237 251 282 336 436 482 527 602 662 769 905 981 1038 1072 1119 1144 1249 1352 1367 1419 1433 2905 2926 2959 2997 3010 3402", "poses_and_their_eV_above_it_on_the_structures_mesh": [["C to 1 Si (×2); O to 1 Co", 0.0], ["C to 1 Co", 0.42], ["C to 1 Co and 1 Si; C to 1 Co; O to 1 Si", 0.47]], "structure_Å": "C1 0.00 0.00 1.79; H2 0.09 -1.02 2.20; H3 -0.67 0.55 2.48; C4 1.39 0.62 1.75; C5 2.28 0.21 2.90; H6 3.25 0.74 2.86; H7 2.48 -0.87 2.86; H8 1.80 0.45 3.86; O9 1.33 2.11 1.76; H10 0.40 2.41 1.69; Si(s) -0.80 -0.18 0.03; Si(s) 2.14 0.37 -0.03; Co(s) 2.39 2.86 0.04"}, "run_times": ["a search for a fragment's poses with the learned potential PET-MAD (100 atoms): 858 s on 16 vCPUs (Intel Xeon).", "relaxations with a learned potential, and not DFT (100 atoms): 28 s on one shared H100.", "rev-vdW-DF2 relaxation of a slab, 6 runs (90 to 100 atoms): 25 to 541 s each on 16 vCPUs (AMD EPYC, Intel Xeon).", "rev-vdW-DF2 single point on a slab, with a search for lower electronic states, 3 runs (90 to 100 atoms): 59 to 470 s each on 16 vCPUs (AMD EPYC, Intel Xeon).", "r²SCAN+rVV10 single point on a slab, with a search for lower electronic states, 2 runs (90 to 100 atoms): 132 to 518 s each on 16 vCPUs (AMD EPYC, Intel Xeon).", "optB88-vdW single point on a slab, with a search for lower electronic states, 2 runs (90 to 100 atoms): 115 to 154 s each on 16 vCPUs (AMD EPYC, Intel Xeon).", "RPBE single point on a slab, with a search for lower electronic states, 2 runs (90 to 100 atoms): 38 to 159 s each on 16 vCPUs (AMD EPYC, Intel Xeon).", "rev-vdW-DF2 force constants of an adsorbate by finite differences in the DFT code, 2 runs (100 atoms): 507 to 754 s each on 16 vCPUs (AMD EPYC, Intel Xeon)."]}